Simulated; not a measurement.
{"formula": "Pt3Ge", "space_group": "I4/mcm", "property": "lattice thermal conductivity", "of": {"temperature_K": 300}, "method": {"name": "harmonic phonons by finite displacements in r²SCAN", "program": "Our DFT code for the forces and phonopy 4.13 for the interpolation, with our own scripts for the force constants and sums", "known_error": "In our tests of r²SCAN, 11 of 136 crystals with a measured structure had an imaginary mode, and in 7 crystals whose lowest mode was at 20i to 73i cm⁻¹, VASP's lay within 9 cm⁻¹ of it."}, "notes": ["The electrons are smeared by 0.15 eV, which weakens any anomaly that comes from the Fermi surface.", "In a metal an imaginary mode can depend on the functional: in our test on a compound without moments, one of about 70i cm⁻¹ in r²SCAN was a real 75 in PBEsol.", "The k-points can move a metal's low modes far: in our tests a denser mesh raised one by half in one metal, and made a large imaginary one real in another.", "The values leave out spin–orbit coupling.", "The remaining notes are on the crystal's structure and ground state.", "A real form can lie above another if it is made at high pressure or temperature. DFT can also misrank two forms, as r²SCAN puts rutile above anatase, and hcp Co above bcc."], "caution": "Some of these results are doubtful; see the notes after them.", "structure": {"cell": {"a": 5.531, "c": 7.989}, "sites": [["Pt", "4a", 0, 0, 0.25], ["Pt", "8h", 0.1914, 0.6914, 0], ["Ge", "4b", 0, 0.5, 0.25]], "relaxed_in": "r²SCAN", "starting_structure": "a calculated one from the Materials Project"}, "values": {"conductivity_W_per_m_K": null}, "ground_state": {"method": "r²SCAN", "program": "our DFT code", "energy_above_hull_meV_per_atom": 13, "magnetic_order": "none"}, "notes_on_the_results": {"notes": ["No conductivity was calculated, since the Boltzmann equation needs every phonon to be real.", "There are imaginary modes at 3 of the 4 wavevectors that were calculated. The lowest calculated mode is 44i cm⁻¹ at Γ. It has 79% of its kinetic energy on Pt and 21% on Ge. Ge moves furthest. So the crystal, as calculated, would distort at 0 K, unless zero-point motion prevents it. Heat can make such a structure stable, which harmonic phonons can't show.", "The remaining notes are on the crystal's structure and ground state.", "Another structure of this formula, one built by analogy with a form of Pt₃Si, in space group C2/m, lies 11 meV per atom below the crystal.", "Spin–orbit coupling takes the ground state's density of states at the Fermi level from 0.17 to 0.20 per eV per atom."]}, "run_times": {"this_property": ["Our DFT code, r²SCAN single point (8 atoms, 10×10×10 k-mesh): 15 s on 4 vCPUs (AMD EPYC).", "Our DFT code, r²SCAN single point, 19 runs: from 39 s (8 atoms, 10×10×10 k-mesh) to 2.8 min (16 atoms, 500 k-points) on 16 vCPUs, summing to 30 min.", "phonopy, phonon spectrum and thermal properties from given force constants (8 atoms): 2 s on 4 vCPUs (AMD EPYC).", "phonopy, phonon density of states from given force constants (8 atoms): 1 s on 4 vCPUs (AMD EPYC).", "Together these used 7.9 vCPU-hours."]}}